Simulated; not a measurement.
{"formula": "BaS2O7", "space_group": "P-1", "property": "doping limits", "method": {"name": "r²SCAN supercells of the charged native defects, at one k-point, corrected for their size, and set against HSE06's band edges", "program": "VASP 6.6.1, with our DFT code for the band edges and the permittivity, and pydefect 0.10.1 for the correction", "known_error": "Where two crystals' limits differed by 0.75 eV or more, the one with the lower value had reached the higher measured carrier density in 26 of 26 p-type pairs, mostly against three oxides, and 36 of 47 n-type ones, and in wide gaps the limits can be too hopeful by 0.7 eV or more."}, "notes": ["A limit is the Fermi level at which the first of these native defects costs nothing, and says nothing of whether a dopant dissolves or is shallow.", "The remaining notes are on the crystal's structure and ground state.", "The gap in r²SCAN is typically 20 to 30% too narrow, by our tests."], "caution": "Some of these results are doubtful; see the notes after them.", "values": {"host_band_gap_eV": 7.02, "p_type_limit_above_valence_band_eV": null, "n_type_limit_below_conduction_band_eV": null, "growth_for_these_limits": "the best for each doping"}, "structure": {"cell": {"a": 5.202, "b": 8.038, "c": 10.257, "alpha": 99.65, "beta": 103.44, "gamma": 108.95}, "sites": [["Ba", "1a", 0, 0, 0], ["Ba", "1h", 0.5, 0.5, 0.5], ["S", "2i", -0.007, 0.6942, 0.2783], ["S", "2i", 0.1703, 0.6917, 0.7803], ["O", "2i", 0.0018, 0.8039, 0.18], ["O", "2i", 0.195, 0.2939, 0.6408], ["O", "2i", -0.1075, 0.7036, 0.7744], ["O", "2i", 0.1736, 0.5161, 0.8345], ["O", "2i", 0.2658, 0.6976, 0.3536], ["O", "2i", 0.2116, 0.6646, 0.6448], ["O", "2i", 0.3993, 0.8399, 0.8903]], "relaxed_in": "r²SCAN", "starting_structure": "a guess, made by putting other elements into another crystal's structure, and relaxing or resizing it with learned potentials"}, "ground_state": {"method": "r²SCAN", "program": "our DFT code", "energy_above_hull_meV_per_atom": 14, "magnetic_order": "none"}, "notes_on_the_results": {"notes": ["The limits are from vacancies of Ba, S and O; the vacancy of a whole S₂O₇ ion; interstitial Ba, S and O; the antisites O on Ba, O on S, Ba on O and S on O. Of the sites of O, only three were calculated. Net charges are in brackets, with any spin. With its electrons paired, each is taken at its usual charges, or, if it has none, at growing charges of both signs, up to one that is too great for it, and beyond 4 only as far as its ions' full charges lead. Unpaired electrons are tried where one of those states has a level for them. A listed state needn't be the defect's stable one anywhere in the gap, and at a high charge may include carriers that the host traps beside it. No molecular ion was calculated as an interstitial. The supercell has 60 atoms, and its images lie 10.8 Å apart. There, at one mean-value k-point, away from Γ, VASP relaxed 101 defect structures with PBEsol, and then, with r²SCAN, each defect's best at each charge that it held. A relaxation stops, often at its first step in the second functional, once it is predicted to gain under 4 meV more in the first or 8 meV in the second, and that gain is counted. One that runs out of steps may have up to 50 meV left. The size correction (after Kumagai and Oba) uses a static permittivity of 4.4 to 7.7 by axis.", "Aligned by the mean electrostatic potential, HSE06's valence-band top lies 0.87 eV below r²SCAN's, and its conduction-band bottom 0.26 eV above r²SCAN's, whose gap is 5.89 eV with the supercell's settings. HSE06 can make a gap this wide too narrow, and both limits too hopeful. In our tests the limits were up to 0.7 eV too hopeful in main-group oxides and nitrides, and the gaps fell shortest in salts, while those of titanates and a tantalate were about right. The chemical potentials are bounded by the crystal's competing phases, calculated in our DFT code with r²SCAN at 0 K, and by O₂ at 1000 K and 1 bar, with free energies from CODATA and the NIST-JANAF tables. Any lower form of its own formula is ignored. These energies put the crystal 14 meV per atom above its competing phases of other formulas, which is within the functional's error, so it is taken as level with them, which narrows the chemical potentials' range or fixes them.", "p-type limit: not settled, since the whole cell rearranged around the O vacancy (2+), which might pin first. The structures that did settle put it at 0.83 eV or more, counted from the valence-band top into the gap. With the Fermi level at that value, interstitial Ba (2+) costs nothing. This is with chemical potentials, counted from the elements at 0 K, of −8.86 eV for Ba, −1.46 eV for S and −1.10 eV for O, in equilibrium with O₂ gas at 1000 K and 1 bar, solid BaS₄O₁₃ from the Materials Project and solid BaSO₄ from the Materials Project.", "In that growth, with the Fermi level at the valence-band top, the formation energies, in the order in which the donors would pin it, are −1.66 eV for interstitial Ba (2+), 6.39 eV for O on S (2+) and 5.85 eV for O on S (+, spin 1/2). Where a defect costs more at a greater charge, by these energies it never takes that charge with the Fermi level in the gap. For the S₂O₇ vacancy (2+), interstitial S (6+), Ba on O (2+), Ba on O (4+), S on O (2+) and S on O (4+) there is only a rough estimate from PBEsol, by which each would pin the Fermi level later. Interstitial Ba (2+) has 7 O at 2.71 to 2.96 Å and 1 S at 3.28 Å.", "n-type limit: not settled, since the whole cell rearranged around one form of the Ba vacancy (2−), which might pin first. The structures that did settle put it at 3.35 eV or more, counted from the conduction-band bottom into the gap. With the Fermi level at that value, the Ba vacancy (2−) costs nothing. This is with chemical potentials, counted from the elements at 0 K, of −8.37 eV for Ba, 0.00 eV for S and −1.59 eV for O, in equilibrium with elemental S, solid BaS₄O₁₃ from the Materials Project and solid BaSO₄ from the Materials Project.", "In that growth, with the Fermi level at the conduction-band bottom, the formation energies, in the order in which the acceptors would pin it, are −6.71 eV for the Ba vacancy (2−), −4.18 eV for S on O (2−), −1.66 eV for the Ba vacancy (−, spin 1/2), −1.65 eV for S on O (−, spin 1/2), −2.89 eV for O on Ba (2−), 0.80 eV for O on Ba (−, spin 1/2), 3.94 eV for O on S (2−) and 6.99 eV for O on S (−, spin 1/2). For the S vacancy (6−), interstitial O (2−), O on Ba (4−), O on Ba (3−), a lower form of O on S (2−), O on S (4−), O on S (6−), O on S (8−), O on S (3−), Ba on O (2−), Ba on O (4−), a lower form of S on O (2−) and S on O (4−) there is only a rough estimate from PBEsol, by which each would pin the Fermi level later. Around the Ba vacancy (2−), its 8 nearest O (at first 2.73 to 2.90 Å away) move about 0.15 Å outwards.", "O on Ba (2+), O on S (4+), O on S (3+) and S on O (6+) are left out, since each doesn't hold that charge here, and takes electrons from the valence band or from distant atoms. Whether a defect holds a charge was tested only in PBEsol or r²SCAN, so a state that is left out might be held with the Fermi level between r²SCAN's band edge and HSE06's. One of the runs for each of O on Ba (4−) and S on O (2−) gave no usable energy, so a cheaper form may have been missed.", "The remaining notes are on the crystal's structure and ground state.", "The crystal's relaxation moved far from the starting structure."]}, "run_times": {"this_property": ["Our DFT code, r²SCAN single point (20 atoms, 30 k-points): 9 s on 4 vCPUs (AMD EPYC).", "Our DFT code, HSE06 single point with band energies (20 atoms, 18 k-points, bands at 3 k-points): 2.8 min on 16 vCPUs (Intel Xeon).", "Our DFT code, r²SCAN single point with band energies (20 atoms, 64 k-points, bands at 4 k-points): 19 s on 16 vCPUs (Intel Xeon).", "Our DFT code, r²SCAN DFPT Γ-point phonons, permittivity and Born charges with their ground state (20 atoms, 30 k-points, further k-points of its own for the field's response): 65 s on 16 vCPUs (AMD EPYC).", "pydefect, finite-size charge corrections, 108 runs: 1 to 4 s each on 4 vCPUs, summing to 4.0 min.", "Our DFT code, r²SCAN DFPT permittivity and Born charges with their ground state (20 atoms, 30 k-points, further k-points of its own for the field's response): 22 s on 16 vCPUs (AMD EPYC).", "Our DFT code, RPA@r²SCAN dielectric matrix at one q-point with its ground state (20 atoms, 2 k-points, 1,587 empty bands, 150 eV screening cutoff): 60 s on 16 vCPUs (Intel Xeon).", "Our DFT code, DD-RSH-CAM single point (20 atoms, 18 k-points): 1.9 min on 16 vCPUs (Intel Xeon).", "Our DFT code, DD-RSH-CAM's screened stand-in single point with band energies (20 atoms, 18 k-points, bands at 3 k-points): 1.8 min on 16 vCPUs (AMD EPYC).", "Its runs, timed or not, include those on the perfect crystal, and any on an element, but not those behind its hull of competing phases."]}}